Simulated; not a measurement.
{"formula": "MgGa2TeSe6", "space_group": "C2/c", "property": "orbital make-up of the electronic states", "method": {"name": "r²SCAN+rVV10, with Löwdin's projections of the states", "program": "our DFT code", "known_error": "In our tests on 61 crystals, our DFT code and VASP agreed within 0.05 eV on a centre and 1 point on a share nine times in ten, but another choice of orbitals often changes a share by 10 to 60% of itself, and typically moves a centre by 0.1 eV, or by 0.3 for an early metal's d and 0.7 for a metal's p."}, "notes": ["Our DFT code projects the states on free atoms' orbitals, made orthogonal by Löwdin's method, and our own script averages over energy, so counts and shares are approximate.", "A shell's centre is the mean energy of the middle 80% of its filled states, over all its element's atoms, and its marks are the means around their 10% and 90% points. Its count includes its share of the bonds, so a formally empty shell has one too.", "Energies are from the valence-band top, and states are counted down to −17 eV. A shell may have gaps between its marks, so its centre is a mean and needn't be a level. Weight in a distant band can pull a mark far out, and the centre too.", "The shares of the highest filled and the lowest empty state are means over any states that are degenerate with them. Those within 0.3 eV can differ, since a flatter band nearby can outweigh that state.", "The rest of the states lies in shells that aren't named, such as most elements' outer s, or in no orbital, as between the atoms. Most metals' empty p shells aren't projected on, so their neighbours' counts and shares take in part of that weight.", "These states are calculated without spin–orbit coupling, which would split Se 4p and Te 5p.", "The remaining notes are on the crystal's structure and ground state.", "Without spin–orbit coupling, a narrow gap in r²SCAN+rVV10 of a compound of Sb, Te, Hg or Tl can be too wide as well as too narrow."], "structure": {"cell": {"a": 13.027, "b": 11.183, "c": 7.073, "beta": 104.98}, "sites": [["Mg", "4e", 0, 0.1032, 0.25], ["Ga", "8f", 0.195, 0.4082, 0.2412], ["Te", "4e", 0, 0.7384, 0.25], ["Se", "8f", 0.1077, 0.0891, 0.6351], ["Se", "8f", 0.131, 0.4287, 0.5275], ["Se", "8f", 0.1425, 0.2151, 0.1125]], "relaxed_in": "r²SCAN+rVV10", "starting_structure": "a calculated one from the Alexandria database"}, "values": {"filled_shells": {"Ga 4s": {"electrons_per_atom": 1.0, "centre_eV": -7.46, "lower_mark_eV": -13.3, "upper_mark_eV": -4.1}, "Ga 4p": {"electrons_per_atom": 1.7, "centre_eV": null, "lower_mark_eV": null, "upper_mark_eV": -1.7}, "Te 5s": {"electrons_per_atom": 1.9, "centre_eV": -11.85, "lower_mark_eV": -14.8, "upper_mark_eV": -5.6}, "Te 5p": {"electrons_per_atom": 3.2, "centre_eV": null, "lower_mark_eV": null, "upper_mark_eV": -2.1}, "Se 4p": {"electrons_per_atom": 4.6, "centre_eV": -2.48, "lower_mark_eV": -5.5, "upper_mark_eV": -0.6}}, "shares_within_0.3_eV_of_the_valence_band_top_percent": {"Se 4p": 92, "Te 5p": 2, "Ga 4p": 2, "Te 5s": 1, "the rest": 3}, "shares_within_0.3_eV_of_the_conduction_band_bottom_percent": {"Se 4p": 39, "Te 5p": 36, "Ga 4p": 7, "Ga 4s": 6, "Te 5s": 1, "the rest": 11}, "shares_of_the_highest_filled_state_percent": {"Se 4p": 94, "Te 5p": 2, "Ga 4p": 1, "the rest": 2}, "shares_of_the_lowest_empty_state_percent": {"Te 5p": 37, "Se 4p": 37, "Ga 4s": 13, "Ga 4p": 2, "the rest": 12}}, "ground_state": {"method": "r²SCAN+rVV10", "program": "our DFT code", "energy_above_hull_meV_per_atom": 79, "magnetic_order": "none"}, "notes_on_the_results": {"notes": ["Part of Ga 4p lies far down, among the s bands, which pull its lower mark down to −13.1 eV, and can pull its centre too, which comes out at −5.84 eV, so neither is given as a value.", "Part of Te 5p lies far down, among the s bands, which pull its lower mark down to −9.7 eV, and can pull its centre too, which comes out at −4.57 eV, so neither is given as a value."]}, "run_times": {"this_property": ["Our DFT code, r²SCAN+rVV10 single point with density of states (20 atoms, 36 k-points, 392-point k-mesh for the density of states): 61 s on 16 vCPUs (AMD EPYC)."]}}